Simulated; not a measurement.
{"formula": "La2PdO4", "space_group": "I4/mmm", "property": "shifts of the vibrations at Γ with pressure", "method": {"name": "harmonic modes at Γ, from force constants by perturbation theory in r²SCAN, in cells with 2% less and more volume, with the shape and atoms relaxed", "program": "The DFT code, with our own scripts for the modes and their slopes", "known_error": "In our only test on a metal, Sb, the slope was nearly twice the measured one, while in 14 insulators without moments, half of 62 measured slopes, all under 10 cm⁻¹ per GPa, were met within 0.4."}, "notes": ["A Grüneisen parameter is −d ln ν/d ln V, and a slope is that times the frequency over the bulk modulus, both at zero pressure and 0 K.", "A line whose frequency is imaginary or zero is given no shift.", "In our tests, two codes' Grüneisen parameters differed by up to 0.15 for lines above 170 cm⁻¹, and mostly by up to 0.4 for those from 90 to 150, and none under 90 was compared. For a line near 90 cm⁻¹ that pressure softens fast, they were −5.9 and −4.4.", "A negative frequency is an imaginary one.", "The k-points can move a metal's low modes far: in our tests a denser mesh raised one by half in one metal, and made a large imaginary one real in another.", "Wavevectors q are in the reciprocal axes of the conventional cell.", "The remaining notes are on the crystal's structure and ground state.", "A real form can lie above another if it is made at high pressure or temperature. DFT can also misrank two forms, as r²SCAN puts rutile above anatase, and hcp Co above bcc."], "caution": "Some of these results are doubtful; see the notes after them.", "structure": {"cell": {"a": 4.065, "c": 12.587}, "sites": [["La", "4e", 0, 0, 0.3493], ["Pd", "2a", 0, 0, 0], ["O", "4c", 0, 0.5, 0], ["O", "4d", 0, 0.5, 0.25]], "relaxed_in": "r²SCAN", "starting_structure": "a measured one from the Crystallography Open Database"}, "values": {"highest_mode_slope_cm-1_per_GPa": null, "highest_mode_gruneisen_parameter": null, "least_gruneisen_parameter_of_modes_from_50_cm-1": null, "modes": [{"frequency_cm-1": -67, "symmetry": "A2u", "allowed_in": "infrared", "gruneisen_parameter": null, "slope_cm-1_per_GPa": null, "kinetic_energy_and_motion": "Pd 65%, O 28%"}, {"frequency_cm-1": 92, "symmetry": "Eu", "allowed_in": "infrared", "gruneisen_parameter": null, "slope_cm-1_per_GPa": null, "kinetic_energy_and_motion": "O 93%"}, {"frequency_cm-1": 99, "symmetry": "Eu", "allowed_in": "infrared", "gruneisen_parameter": null, "slope_cm-1_per_GPa": null, "kinetic_energy_and_motion": "Pd 65%, La 22%"}, {"frequency_cm-1": 102, "symmetry": "B2u", "allowed_in": "neither Raman nor infrared", "gruneisen_parameter": null, "slope_cm-1_per_GPa": null, "kinetic_energy_and_motion": "O 100%"}, {"frequency_cm-1": 121, "symmetry": "Eg", "allowed_in": "Raman", "gruneisen_parameter": null, "slope_cm-1_per_GPa": null, "kinetic_energy_and_motion": "La 100%"}, {"frequency_cm-1": 153, "symmetry": "A2u", "allowed_in": "infrared", "gruneisen_parameter": null, "slope_cm-1_per_GPa": null, "kinetic_energy_and_motion": "O 61%, La 28%"}, {"frequency_cm-1": 221, "symmetry": "A1g", "allowed_in": "Raman", "gruneisen_parameter": null, "slope_cm-1_per_GPa": null, "kinetic_energy_and_motion": "La 100%"}, {"frequency_cm-1": 297, "symmetry": "B1g", "allowed_in": "Raman", "gruneisen_parameter": null, "slope_cm-1_per_GPa": null, "kinetic_energy_and_motion": "O 100%"}, {"frequency_cm-1": 300, "symmetry": "Eu", "allowed_in": "infrared", "gruneisen_parameter": null, "slope_cm-1_per_GPa": null, "kinetic_energy_and_motion": "O 90%"}, {"frequency_cm-1": 434, "symmetry": "Eg", "allowed_in": "Raman", "gruneisen_parameter": null, "slope_cm-1_per_GPa": null, "kinetic_energy_and_motion": "O 100%"}, {"frequency_cm-1": 458, "symmetry": "A2u", "allowed_in": "infrared", "gruneisen_parameter": null, "slope_cm-1_per_GPa": null, "kinetic_energy_and_motion": "O 97%"}, {"frequency_cm-1": 538, "symmetry": "Eu", "allowed_in": "infrared", "gruneisen_parameter": null, "slope_cm-1_per_GPa": null, "kinetic_energy_and_motion": "O 89%; stretches Pd–O"}], "bulk_modulus_GPa": 134, "percent_change_of_axes_for_1_percent_of_volume": {"a": 0.24, "c": 0.51}}, "ground_state": {"method": "r²SCAN", "program": "dft", "energy_above_hull_meV_per_atom": 43, "magnetic_order": "none"}, "notes_on_the_results": {"notes": ["If it's really a metal, free electrons largely hide the infrared lines.", "An imaginary frequency means that in r²SCAN the crystal would distort along that vibration. Moving the atoms along the vibration at 67i cm⁻¹ would lower the space group to I4mm.", "No shift counts as a value, since the structure is unstable as calculated.", "Its harmonic spectrum, by frozen waves, has a mode of 184i cm⁻¹ at q = (1/2, 1/2, 1/2), so the crystal may distort at 0 K, and all of this is for the undistorted structure.", "The remaining notes are on the crystal's structure and ground state.", "Another structure of this formula, one from Alexandria in space group Cmce, lies 18 meV per atom below the crystal."]}, "run_times": {"this_property": ["r²SCAN relaxation in a fixed cell, 5 runs (7 atoms, 864 k-points): from 5 s to 26 s (both of those: 3 steps) on 16 vCPUs, summing to 59 s.", "r²SCAN DFPT Γ-point phonons with their ground state, 3 runs (7 atoms, 864 k-points): 3.4 to 6.7 min each on 16 vCPUs, summing to 14 min.", "Together these used 4.0 vCPU-hours."]}}